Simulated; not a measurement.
{"formula": "C22H42Si2", "space_group": "P-1", "property": "Bader charges", "method": {"name": "r²SCAN+rVV10, with Bader's analysis of an all-electron density by linearised augmented plane waves (LAPW), on the structure that was relaxed by PAW", "program": "dft", "known_error": "We give no figure for the error by LAPW, which is used since the crystal has a C–C bond under 1.3 Å. How the electrons of a short C–C bond, triple or double, are divided between its two carbons is sensitive to the method and the basis, so those carbons' own charges are less sure than an element's mean."}, "notes": ["Sites are numbered by element in the order of the structure's list, and are given only where an element's atoms differ by 0.05 e or more.", "A Bader charge is not an oxidation state: in a salt it's usually smaller, and in an alloy it also counts how the atoms share the space.", "Our own script averages the atoms' charges, and gives any maximum of the density on a bond between two like atoms of a non-metal or metalloid to those atoms.", "The remaining notes are on the crystal's structure and ground state.", "In a crystal of molecules, the gap in r²SCAN+rVV10 was typically 35 to 45% narrower than by G₀W₀ in our tests."], "values": {"mean_charges_e": {"Si": 2.91, "C": -0.24, "H": -0.01}, "charges_of_unlike_sites_e": {"C1": -0.66, "C2": 0.02, "C3": 0.02, "C4": 0.03, "C5": 0.03, "C6": -0.66, "C7": -0.67, "C8": -0.39, "C9": 0.03, "C10": -0.44, "C11": 0.03}, "mean_basin_volumes_Å3": {"Si": 4.5, "C": 11.1, "H": 7.0}}, "structure": {"cell": {"a": 6.917, "b": 7.878, "c": 10.346, "alpha": 90.77, "beta": 83.16, "gamma": 80.17}, "sites": [["Si", "2i", 0.2508, 0.2206, 0.2304], ["C", "2i", 0.0149, 0.7299, 0.8038], ["C", "2i", 0.0283, 0.7551, 0.9492], ["C", "2i", 0.1134, 0.5477, 0.7549], ["C", "2i", 0.1269, 0.2049, 0.4999], ["C", "2i", 0.2404, 0.8598, 0.2427], ["C", "2i", 0.2635, 0.2913, 0.4042], ["C", "2i", 0.3617, 0.9895, 0.1801], ["C", "2i", 0.3831, 0.3567, 0.1213], ["C", "2i", 0.4201, 0.0609, 0.8004], ["C", "2i", 0.458, 0.4489, 0.0428], ["C", "2i", 0.4713, 0.2716, 0.4453], ["H", "2i", -0.0245, 0.2237, 0.4753], ["H", "2i", 0.027, 0.4517, 0.7941], ["H", "2i", 0.0485, 0.1185, 0.0122], ["H", "2i", 0.0387, 0.3415, -0.0048], ["H", "2i", 0.0928, 0.8228, 0.75], ["H", "2i", 0.0854, 0.8885, 0.2256], ["H", "2i", 0.1291, 0.5344, 0.6487], ["H", "2i", 0.121, 0.2564, 0.5991], ["H", "2i", 0.1822, 0.7412, 0.9682], ["H", "2i", 0.1789, 0.0659, 0.5015], ["H", "2i", 0.203, 0.4302, 0.4067], ["H", "2i", 0.2611, 0.5145, 0.7853], ["H", "2i", 0.2443, 0.8577, 0.3479], ["H", "2i", 0.3005, 0.7293, 0.2034], ["H", "2i", 0.3532, 0.9844, 0.0747], ["H", "2i", 0.3315, 0.967, 0.8402], ["H", "2i", 0.3573, 0.1863, 0.8482], ["H", "2i", 0.4027, 0.0719, 0.6971], ["H", "2i", 0.4284, 0.6709, 0.6236], ["H", "2i", 0.4671, 0.3336, 0.5413], ["H", "2i", 0.4644, 0.8641, 0.5476]], "relaxed_in": "r²SCAN+rVV10", "starting_structure": "a measured one from the Crystallography Open Database"}, "ground_state": {"method": "r²SCAN+rVV10", "program": "dft", "energy_above_hull_meV_per_atom": 116, "magnetic_order": "none"}, "notes_on_the_results": {"notes": ["The remaining notes are on the crystal's structure and ground state.", "Its volume ends 6% smaller than in the measured structure from which it began. The calculation leaves out thermal and zero-point expansion."]}, "run_times": {"this_property": ["r²SCAN+rVV10 all-electron LAPW single point with Bader charges (66 atoms, 80 k-points): 5.9 min on 16 vCPUs (Intel Xeon)."]}}